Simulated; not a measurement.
{"formula": "TlNpF5", "space_group": "Immm", "property": "refractive index and optical absorption", "method": {"name": "r²SCAN by independent particles, moved to HSE06's gap, without excitons, local fields, phonons or spin–orbit coupling", "program": "dft", "known_error": "We have no test on magnets, and in our tests on 54 other crystals with direct gaps over 1.2 eV, it missed the refractive index measured below the gap by 3% on average."}, "notes": ["Spin–orbit coupling, which is left out, splits a partly filled f shell, and may change the gap and this spectrum markedly.", "The onsets share the error of HSE06's gap. We have no test on such magnets, and in our tests on four magnetic dioxides of actinides HSE06 missed the measured gap by 0.3 eV on average.", "The remaining notes are on the crystal's structure and ground state.", "A partly filled 5f shell has several states in r²SCAN, and a calculation can end in one that is up to 0.1 eV per atom above the lowest, with another gap and another ranking of the magnetic orders.", "The ground state's moments on neptunium are the spins alone, without the orbital moments that spin–orbit coupling brings. The real moments on neptunium, and their order, may be quite different, or they may vanish.", "r²SCAN puts the filled 5f levels of neptunium too high and the empty ones too low, so the real gap may be much wider than r²SCAN's, as it was by 1.5 to 2 eV in our tests of three dioxides.", "With spin–orbit coupling a gap in r²SCAN is usually too narrow, so it needn't be nearer the real one than the gap without.", "r²SCAN can choose the wrong magnetic order, or give one to a crystal that really has none."], "caution": "Some of these results are doubtful; see the notes after them.", "structure": {"cell": {"a": 4.542, "b": 7.771, "c": 9.639}, "sites": [["Tl", "2a", 0, 0, 0], ["Np", "2c", 0.5, 0.5, 0], ["F", "2d", 0.5, 0, 0.5], ["F", "4h", 0, 0.2762, 0.5], ["F", "4i", 0, 0, 0.2807]], "relaxed_in": "r²SCAN", "starting_structure": "a calculated one from the Alexandria database"}, "values": {"refractive_index_at_long_wavelengths": 1.49, "electronic_permittivity": 2.23, "refractive_index_at_589_nm": 1.51, "refractive_index_at_589_nm_by_polarisation": {"along a": 1.48, "along b": 1.51, "along c": 1.53}, "birefringence_at_long_wavelengths": 0.052, "birefringence_at_589_nm": 0.055, "abbe_number": 53, "onset_of_direct_absorption_at_1_per_μm_eV": 4.67, "onset_above_band_gap_eV": 0.65, "onset_of_direct_absorption_at_10_per_μm_eV": 6.39, "direct_absorption_at_589_nm_per_μm": 0, "efficiency_of_an_ideal_solar_cell_0.5_μm_thick_by_direct_absorption_percent": 0.0}, "ground_state": {"method": "r²SCAN", "program": "dft", "energy_above_hull_meV_per_atom": 102, "magnetic_order": "antiferromagnetic", "kind_of_order_is_decided_in_this_method": false}, "notes_on_the_results": {"notes": ["Every transition is moved up by 2.23 eV, which makes the least direct gap 4.02 eV, as in HSE06. That is also its band gap.", "The transition across r²SCAN's least direct gap is forbidden or nearly so: its Kane energy 2|p|²/m is under 0.01 eV. No transition at that point up to 3.0 eV higher has a mean Kane energy of 1 eV.", "Direct absorption that is under 1 per μm, but can still matter in a thick piece, begins at the least direct gap of 4.02 eV.", "Some polarisation reaches 1 per μm at 4.65 eV, but from 4.88 to 5.73 eV none does, and only at 6.24 eV do they all. By axis, it is first reached at 4.65 eV along a, 5.73 eV along b and 6.24 eV along c. In between, the strongest absorption falls back to 0.00 per μm, at 4.94 eV.", "Up to 11 eV, the mean ε₂, smoothed by 0.1 eV, has peaks of 0.48 at 6.5 eV, 3.2 at 9.6 eV and 2.0 at 10.5 eV.", "The shift exceeds the gap that it corrects, so the strength of the absorption near the edge is uncertain. Where that absorption is strong, the index is uncertain too, even at long wavelengths. In a magnet one shift for all transitions is crude, and those within an ion's own shell, which colour many such crystals, are missing. With Tl and Np, spin–orbit coupling could lower the edge by anything from almost nothing to about 1.2 eV, and no value from this spectrum is corrected for that. If p, d or f levels of Tl and Np form a band edge, spin–orbit coupling mixes them, which can brighten a weak or forbidden transition, though not one that parity forbids, and can shrink the spread between polarisations. r²SCAN misplaces the f levels of Np, so the transitions from or to them are unreliable.", "A weaker band lies below the main absorption, and the onset at 1 per μm may be either's.", "The remaining notes are on the crystal's structure and ground state.", "The crystal lies 102 meV per atom above another structure of this formula, one built by analogy with a form of TlThF₅, in space group P2_1/c.", "Its orders lie further apart than couplings of spins could put them, mostly by their fillings of the 5f orbitals, so the order is in doubt."]}, "run_times": {"this_property": ["HSE06 single point with band energies, 2 runs (14 atoms, 24 k-points, bands at 4 k-points, spin-polarised): 4.0 to 9.1 min each on 16 vCPUs.", "PBEsol+U single point, 2 runs (14 atoms, 12 k-points, spin-polarised): 7 s each on 4 vCPUs (AMD EPYC).", "PBEsol+U search for the lowest filling of the orbitals (14 atoms, 12 k-points, spin-polarised, light settings): 2.7 min on 4 vCPUs (AMD EPYC).", "r²SCAN single point with independent-particle optics, 2 runs (14 atoms, 120 k-points, spin-polarised): 1.8 min (1 k-point for the optics, 49 empty bands) and 11 min (87 empty bands, k·p interpolation between the k-points) on 16 vCPUs (AMD EPYC).", "Together these used 7.2 vCPU-hours."]}}